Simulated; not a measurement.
{"fragment": "Mo(CO)5", "formula": "MoC5O5", "face": "Mo(321)", "about": "Part of a network of reactions for the thermal atomic layer deposition of Mo on itself. The slab was cut from the crystal at rev-vdW-DF2's lattice (a = 3.149 Å), and is 8.2 Å thick, with its lowest 45% of atoms held. It has narrow (110) terraces, between close-packed steps. In rev-vdW-DF2's tests of this slab with Cl, CO and an adatom, a finer k-mesh than the energies' moved an energy of adsorption by up to 0.02 eV (0.9%), a wider cell (where the site was the same) by 0.010 eV (0.5%), and more held layers by 0.007 eV (0.4%), where the percentages are of those energies' mean size.", "method": "Plane-wave PAW DFT. rev-vdW-DF2 made the structures and vibrations, from starts that learned potentials proposed, and r²SCAN+rVV10, optB88-vdW and RPBE are single points on those structures. optB88-vdW is close kin to rev-vdW-DF2, so their agreement shows little, and RPBE has no dispersion, so it binds large fragments too weakly. A star marks what is adsorbed. Each fragment is alone in its cell on a clean face, where a film that grows is crowded and rough. Energies are electronic, with no zero-point energy unless they say so. The slab is Mo99, with its lowest 45 atoms held, in a cell of 1.67 nm² by 25 Å, with a dipole correction. Its k-mesh is 2×2 shifted for structures and 2×2 shifted for energies, which are extrapolated from a Gaussian smearing of 0.2 eV. Each energy had a search for lower electronic states. rev-vdW-DF2's also tested for a magnet, and the other methods have spin only where it found one. Free molecules and solids were relaxed in rev-vdW-DF2 too, in cells and meshes of their own, and each method has one cutoff for them and the slab. Atoms count as bonded within 1.22 times the sum of their covalent radii plus 0.1 Å, and hollows of different stacking aren't told apart. Wavenumbers are with the slab held still, so by the reduced mass the stretch of a bond to one of its atoms is too low, by up to about half where that atom is much the lighter.", "search": "The learned potential PET-MAD relaxed 112 starts, which were made by docking it at random sites. It then tried 96 changes to the lowest. Another learned potential relaxed 144 more starts. DFT relaxed 4 of the proposed structures.", "known_errors": ["Against 9 binding energies of H, O and small molecules on Ru, Rh and Ir, derived from measurements, the mean absolute error was 0.33 eV (29% of the mean size) in rev-vdW-DF2, 0.49 (43%) in r²SCAN+rVV10, 0.33 (29%) in optB88-vdW and 0.29 (25%) in RPBE. In rev-vdW-DF2, all of them were too strong. RPBE's error is mostly that of NH₃ and two alkanes, which it binds too weakly or not at all. In rev-vdW-DF2, 7 differences between them of over 0.2 eV (0.61 on average) were 25% off, and 100% had the right sign. So rev-vdW-DF2 missed our pass mark (0.2 eV and 25%, with differences under 50% off and 85% right in sign). Trends between faces are barely tested. No measured case had a halogen, a precursor or a large ligand, or was on Mo or a compound.", "In all 26 whole reactions that were checked against tabulated enthalpies (of metal halides, carbonyls and RuO₄), all four methods put the way from the gaseous precursor to the film too far uphill, by a mean 1.6 to 1.9 eV a molecule (47% to 57% of the mean size). Their spread doesn't show this error, and how it's shared among the steps is unknown.", "A random 75 early fragments were searched again, about three times as hard and from another seed. In rev-vdW-DF2 that found a state over 0.1 eV lower (3% of a mean formation energy) in 6 of them, by at most 0.8 eV. The larger ones among them had had about 50 to 65 starts on PET-MAD, where later ones have 112."], "first_starts_that_became_something_else_on_PET-MAD": {"Mo(CO)4* + CO*": 36, "Mo(CO)3* + 2 CO*": 4, "Mo(OCCO)(CO)2* + CO*": 3, "Mo(OCCO)(CO)3*": 2, "others": 4}, "formation_energy_eV": {"reaction": "Mo(solid) + 5 CH4(g) + 5 H2O(g) → Mo(CO)5* + 15 H2(g)", "rev-vdW-DF2": 4.45, "r²SCAN+rVV10": 5.31, "optB88-vdW": 4.28, "RPBE": 7.33, "range": "3.05 eV, 57% of their mean size (1.03 eV without RPBE)", "signs": "agree"}, "in_rev-vdW-DF2": {"bonded": "Mo to 5 Mo; C to 3 Mo (×2); O to 2 Mo (×3); C to 2 Mo; C to 4 Mo", "bonds_to_the_slab_Å": {"Mo1–Mo(s)": [2.79, 2.83, 2.87, 2.97, 3.04], "C2–Mo(s)": [2.17, 2.24, 2.3], "O3–Mo(s)": [2.12, 2.28], "C4–Mo(s)": [2.17, 2.18, 2.33], "O5–Mo(s)": [2.13, 2.23], "C6–Mo(s)": [2.33, 2.35], "C10–Mo(s)": [2.21, 2.24, 2.3, 2.49], "O11–Mo(s)": [2.12, 2.2]}, "own_bonds_Å": {"Mo1–C2": 2.15, "C2–O3": 1.38, "Mo1–C4": 2.21, "C4–O5": 1.38, "Mo1–C6": 2.08, "C6–O7": 1.2, "Mo1–C8": 2.02, "C8–O9": 1.15, "Mo1–C10": 2.16, "C10–O11": 1.42}, "bader_charge_e": -3.86, "bader_charges_e": {"Mo1": 1.19, "C2": -0.3, "O3": -1.07, "C4": -0.3, "O5": -1.05, "C6": 0.4, "O7": -1.07, "C8": 0.87, "O9": -1.09, "C10": -0.43, "O11": -1.02}, "work_function_eV": {"clean": 4.46, "with_it": 4.97}, "d_band_centre_of_the_bonded_atoms_when_clean_eV": -0.18, "largest_move_of_a_slab_atom_Å": 0.29, "wavenumbers_cm-1": "39 48 55 119 129 155 158 211 237 239 287 292 299 322 350 356 366 378 385 407 411 438 454 455 465 488 508 534 780 901 975 1656 1978", "poses_and_their_eV_above_it_on_the_structures_mesh": [["Mo to 5 Mo; C to 3 Mo (×2); O to 2 Mo (×3); C to 2 Mo; C to 4 Mo", 0.0], ["Mo to 6 Mo; C to 4 Mo; O to 2 Mo (×2); C to 3 Mo; C to 2 Mo; O to 1 Mo", 0.14], ["Mo to 6 Mo; C to 4 Mo; O to 2 Mo (×3); C to 3 Mo (×2)", 0.15]], "structure_Å": "Mo1 0.00 0.00 1.18; C2 -1.16 1.79 0.95; O3 -2.14 2.55 1.56; C4 2.00 0.70 0.52; O5 3.14 0.40 1.23; C6 0.96 -1.68 1.96; O7 1.14 -2.57 2.74; C8 -0.92 -0.10 2.98; O9 -1.44 -0.17 4.00; C10 -1.48 -1.33 0.32; O11 -1.81 -2.48 1.09; Mo(s) 0.05 -0.81 -1.57; Mo(s) -2.03 0.66 -0.68; Mo(s) 0.51 2.17 -0.50; Mo(s) 2.40 -1.41 0.15; Mo(s) 0.12 -2.85 0.11; Mo(s) -1.48 3.88 0.05; Mo(s) -3.90 2.44 0.11; Mo(s) 2.43 0.62 -1.60; Mo(s) 4.86 -0.02 0.03; Mo(s) -2.36 -2.15 -1.57; Mo(s) -2.30 -4.28 0.06"}, "run_times": ["a search for a fragment's poses with the learned potential PET-MAD (110 atoms): 1,097 s on 16 vCPUs (Intel Xeon).", "relaxations with a learned potential, and not DFT (110 atoms): 32 s on one shared H100.", "rev-vdW-DF2 relaxation of a slab, 5 runs (99 to 110 atoms): 82 to 852 s each on 16 vCPUs (AMD EPYC, Intel Xeon).", "rev-vdW-DF2 single point on a slab, with a search for lower electronic states, 3 runs (99 to 110 atoms): 57 to 800 s each on 16 vCPUs (AMD EPYC).", "r²SCAN+rVV10 single point on a slab, with a search for lower electronic states, 2 runs (99 to 110 atoms): 197 to 1,311 s each on 16 vCPUs (AMD EPYC, Intel Xeon).", "optB88-vdW single point on a slab, with a search for lower electronic states, 2 runs (99 to 110 atoms): 70 to 90 s each on 16 vCPUs (AMD EPYC).", "RPBE single point on a slab, with a search for lower electronic states, 2 runs (99 to 110 atoms): 51 to 53 s each on 16 vCPUs (AMD EPYC).", "rev-vdW-DF2 force constants of an adsorbate by finite differences in the DFT code, 2 runs (110 atoms): 2,692 to 4,302 s each on 16 vCPUs (Intel Xeon)."]}